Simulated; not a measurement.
{"material": "amorphous SiO₂/largely crystalline HfO₂ with an oxide layer of 50% Yb and 50% Zr, at 3.6×10¹⁴ cations/cm²", "family": "thinner and thicker dipole layers between amorphous silica and largely crystalline hafnia", "design": {"dopant": "Zr", "codopant": "Yb", "share": 50, "cations": 4}, "added_cations_1e14_per_cm2": {"Yb": 1.81, "Zr": 1.81}, "method": "Learned potentials made this structure. NEP89 quenched the two films, and PET-MAD relaxed them, and then, with every mass set to 25 u, melted the middle of the stack at 5000 K, held it at 3200 K for 4.5 ps, cooled it to 1400 K in 9 ps and then to 100 K, and relaxed it. r²SCAN in VASP at 420 eV (PAW, Γ point, dipole correction) then relaxed it for up to 12 steps, towards 0.12 eV/Å. Atoms tagged 0 stayed where the potentials put them, and those tagged 2 moved as one body. A threshold shift is the vacuum step of a blank, which is the same stack with a layer of HfO₂, less this stack's. The learned potential is poor for open 4f shells, so it melted Lu in place of Yb, and only the DFT relaxation tells the two apart. There Yb is trivalent, with its 4f electrons held in the core, so their levels are left out of the gap. Our DFT code has no PAW file of Eu, Gd or Yb with 4f in the core, so VASP calculated these cells. The undoped ones are our DFT code's. The blank's layer has as many cations as this one. What HSE06 adds to the blank is taken from a blank with eight. No cell was tested for whether bonds still join the silica to the hafnia.", "check_against_measurements": "At this dose the method failed its check. With La, Al and Y, mean shifts from the blank were 0.165 V off, where predicting no shift gives 0.166, though the three came out in the measured order. From the stack with no layer, which wasn't the check's zero, they were 0.05 V off. The measured values were interpolated or scaled from other doses, and the other elements and quantities are unchecked at this one. No measured shift was compared for Yb. No measured shift was compared for Zr.", "limits": "There is no silicon channel, gate metal or fixed charge, and the layer was put at the interface by hand. The potentials have no explicit long-range electrostatics. PET-MAD's energies favour large dipoles more than r²SCAN's do, so it probably exaggerates differences between layers. The slab's free faces can set its gap. The melt's height is fixed by an assumed volume for each oxide, which the added thickness mostly repeats.", "note": "This is one small glass. Its step scatters from glass to glass by 0.6 to 1.2 V, depending on the layer, so only the mean of many is a prediction. A state's shares are of its weight inside VASP's PAW spheres, and another division would give other shares.", "zero_of_the_shifts": "The blank only adds HfO₂ to HfO₂, which should shift nothing, yet its vacuum step lies 0.21 ± 0.05 V from that of the stack with no layer, for an unknown cause. So the zero of these shifts is unsure by about that much, and those from the blank were mostly more negative than the measured ones. This layer's mean shift is negative from the blank and positive from the stack with no layer, so the calculation doesn't show which way it moves a threshold.", "threshold_shift_of_all_cells_V": {"mean": -0.121, "standard_error": 0.069, "cells": 128, "mean_from_the_stack_with_no_layer": 0.092}, "r2SCAN": {"vacuum_step_hafnia_less_silica_eV": -1.458, "slab_gap_eV": 4.007, "highest_filled_state_shares": {"O": 0.93, "Si": 0.0, "Hf": 0.01, "Yb": 0.03, "Zr": 0.02}, "lowest_empty_state_shares": {"O": 0.15, "Si": 0.0, "Hf": 0.84, "Yb": 0.0, "Zr": 0.0}, "threshold_shift_V": -0.534, "largest_force_left_eV_per_angstrom": 0.091, "dopants": {"Yb": {"effective_coordination_number": 4.69, "oxygen_bond_angstrom": 2.189, "share_of_its_oxygens_on_Si": 0.22, "share_of_its_oxygens_on_Hf": 0.78}, "Zr": {"effective_coordination_number": 4.32, "oxygen_bond_angstrom": 2.031, "share_of_its_oxygens_on_Si": 0.44, "share_of_its_oxygens_on_Hf": 0.56}}, "Si_O_Si_bridges": 41, "oxygens_on_one_Si": 14, "O_O_bonds": 0}, "structure_from_the_learned_potentials": {"cell_angstrom": [10.5, 10.5, 28.0], "elements": "O O O Si O Si O Si O O O Si Si O Si O Si O O Si O O O Si Si O O O Si Si O Si O Si O Si O Si O Si O O Si O Si O O O O Si O O O O O O O O O O Si O Si O Si O O O O O Si O Hf Hf O Hf O O O O O O Hf O Hf Hf O Hf O Hf O O O O O Hf Hf Hf O O Hf O Hf O O O O Hf Hf O O O Hf O O O Hf O O Hf O O O Hf O O O O O O Hf O Hf O O O Hf O O Hf O O Hf O Yb O Zr Yb O O O O O Zr O", "tags": "11101001101000111110100100000011100101010110010010110101001111001000111022211212212212111122111211121212112121212212112221222121211121221212122111111111111", "positions_angstrom": [[2.738, 5.839, 10.112], [2.34, 4.72, 12.534], [4.499, 0.65, 9.926], [3.048, 6.274, 8.569], [6.838, 5.065, 12.278], [3.704, 4.766, 6.104], [3.866, 1.414, 7.615], [4.053, 9.736, 10.537], [9.946, 8.91, 12.44], [5.513, 8.206, 5.489], [6.01, 3.299, 14.119], [8.765, 9.824, 6.422], [5.03, 0.634, 8.431], [2.208, 0.648, 5.666], [10.098, 7.902, 11.23], [6.226, 9.273, 14.236], [5.645, 7.517, 9.111], [4.059, 9.791, 12.12], [8.454, 1.54, 9.943], [8.962, 6.721, 6.613], [0.74, 6.743, 11.502], [8.94, 5.704, 7.893], [10.147, 10.12, 5.578], [2.23, 6.12, 11.64], [7.987, 1.631, 8.409], [7.657, 6.452, 5.643], [0.04, 3.918, 9.05], [5.44, 9.821, 7.54], [5.764, 9.775, 5.933], [8.961, 4.293, 8.69], [2.541, 9.513, 9.933], [7.203, 6.455, 11.452], [0.728, 1.091, 9.6], [3.611, 1.467, 6.014], [2.461, 5.691, 5.501], [5.574, 7.068, 17.884], [8.666, 0.412, 7.612], [8.464, 2.795, 10.96], [1.766, 6.825, 7.748], [1.073, 9.975, 9.321], [6.324, 6.992, 7.687], [8.153, 4.178, 10.1], [2.991, 3.221, 12.18], [6.371, 1.542, 8.482], [6.106, 6.777, 6.081], [7.3, 2.599, 12.051], [8.414, 3.063, 7.76], [5.112, 5.533, 5.678], [0.021, 8.855, 9.923], [1.471, 6.856, 6.139], [6.298, 6.437, 10.115], [7.968, 0.743, 14.758], [4.819, 0.511, 5.338], [6.594, 7.427, 12.598], [8.879, 8.308, 7.018], [4.614, 3.475, 11.86], [3.632, 4.993, 7.725], [3.628, 3.132, 5.692], [3.109, 7.117, 12.6], [10.035, 2.813, 11.399], [6.63, 10.421, 15.232], [4.863, 6.831, 14.701], [1.202, 9.896, 6.084], [1.726, 8.403, 5.604], [6.084, 3.622, 12.554], [1.096, 9.805, 7.688], [4.09, 7.516, 8.768], [7.354, 10.024, 5.605], [0.64, 7.785, 15.132], [2.122, 2.888, 10.805], [0.64, 2.665, 10.154], [10.402, 6.494, 5.871], [4.082, 9.426, 22.228], [9.338, 9.421, 22.241], [5.228, 0.673, 22.662], [3.036, 9.522, 18.518], [1.852, 4.194, 18.916], [0.302, 2.421, 20.844], [5.263, 0.845, 15.389], [5.554, 5.925, 20.843], [5.224, 4.176, 22.658], [1.579, 9.242, 17.177], [4.077, 5.922, 22.228], [8.084, 2.421, 20.658], [3.006, 0.561, 14.76], [1.419, 0.673, 21.126], [9.648, 5.896, 17.026], [0.211, 7.697, 17.09], [9.429, 0.836, 18.381], [8.225, 5.94, 18.515], [0.305, 9.422, 20.845], [8.079, 5.924, 20.657], [4.218, 0.579, 19.035], [6.917, 2.456, 16.936], [4.425, 2.9, 17.728], [1.414, 7.672, 21.122], [5.369, 1.191, 17.467], [2.812, 2.252, 18.518], [8.382, 7.78, 14.897], [2.788, 0.678, 22.601], [0.586, 0.523, 17.054], [10.481, 7.667, 22.656], [2.817, 5.942, 18.53], [5.224, 7.673, 22.659], [1.004, 0.41, 15.053], [6.918, 0.813, 18.985], [8.042, 0.673, 22.619], [4.851, 8.301, 13.226], [4.079, 2.422, 22.23], [1.574, 0.581, 18.986], [2.827, 5.919, 20.639], [4.377, 8.181, 17.739], [1.415, 4.171, 21.123], [2.833, 9.434, 20.641], [9.6, 4.176, 18.897], [5.559, 9.426, 20.849], [8.233, 2.594, 18.51], [3.179, 0.652, 16.831], [2.784, 4.174, 22.597], [9.336, 2.418, 22.24], [0.299, 5.92, 20.84], [5.435, 8.837, 10.112], [8.039, 7.673, 22.614], [6.67, 4.173, 21.14], [10.481, 4.17, 22.658], [1.798, 5.925, 16.768], [2.832, 2.42, 20.64], [7.073, 4.266, 18.999], [2.785, 7.675, 22.591], [1.354, 2.482, 17.085], [8.242, 9.683, 18.333], [6.655, 7.586, 19.021], [9.333, 5.919, 22.239], [6.825, 9.944, 16.822], [8.038, 4.172, 22.614], [8.088, 9.43, 20.658], [0.27, 4.212, 17.314], [10.485, 0.67, 22.661], [1.738, 7.601, 18.971], [6.674, 0.674, 21.143], [4.704, 5.749, 18.217], [5.558, 2.423, 20.85], [6.669, 7.674, 21.14], [9.198, 7.841, 18.587], [9.726, 9.305, 14.409], [8.07, 4.793, 14.873], [7.702, 2.884, 15.169], [2.626, 7.086, 14.81], [3.32, 9.11, 14.554], [9.621, 9.508, 16.72], [9.348, 2.968, 16.604], [2.895, 2.094, 13.357], [8.706, 6.969, 11.057], [7.036, 6.492, 14.74], [6.765, 6.518, 16.886]]}, "structure_after_r2SCAN": {"cell_angstrom": [10.5, 10.5, 28.0], "elements": "O O O Si O Si O Si O O O Si Si O Si O Si O O Si O O O Si Si O O O Si Si O Si O Si O Si O Si O Si O O Si O Si O O O O Si O O O O O O O O O O Si O Si O Si O O O O O Si O Hf Hf O Hf O O O O O O Hf O Hf Hf O Hf O Hf O O O O O Hf Hf Hf O O Hf O Hf O O O O Hf Hf O O O Hf O O O Hf O O Hf O O O Hf O O O O O O Hf O Hf O O O Hf O O Hf O O Hf O Yb O Zr Yb O O O O O Zr O", "tags": "11101001101000111110100100000011100101010110010010110101001111001000111022211212212212111122111211121212112121212212112221222121211121221212122111111111111", "positions_angstrom": [[2.706, 5.933, 10.13], [2.345, 4.881, 12.511], [4.46, 0.751, 9.911], [3.048, 6.274, 8.569], [6.847, 5.209, 12.161], [3.704, 4.766, 6.104], [3.866, 1.414, 7.615], [4.013, 9.841, 10.519], [10.005, 9.153, 12.478], [5.513, 8.206, 5.489], [5.976, 3.598, 14.078], [8.765, 9.824, 6.422], [5.03, 0.634, 8.431], [2.208, 0.648, 5.666], [10.11, 8.089, 11.304], [6.187, 9.618, 14.229], [5.644, 7.609, 9.082], [4.019, 9.968, 12.094], [8.413, 1.562, 9.964], [8.962, 6.721, 6.613], [0.749, 6.927, 11.578], [8.94, 5.704, 7.893], [10.147, 10.12, 5.578], [2.241, 6.294, 11.657], [7.987, 1.631, 8.409], [7.657, 6.452, 5.643], [0.04, 3.918, 9.05], [5.44, 9.821, 7.54], [5.764, 9.775, 5.933], [8.961, 4.293, 8.69], [2.518, 9.565, 9.924], [7.199, 6.659, 11.512], [0.743, 1.15, 9.586], [3.611, 1.467, 6.014], [2.461, 5.691, 5.501], [5.484, 7.687, 17.863], [8.666, 0.412, 7.612], [8.455, 2.83, 10.969], [1.766, 6.825, 7.748], [1.062, 10.035, 9.309], [6.324, 6.992, 7.687], [8.166, 4.201, 10.094], [3.001, 3.406, 12.124], [6.371, 1.542, 8.482], [6.106, 6.777, 6.081], [7.298, 2.736, 12.083], [8.414, 3.063, 7.76], [5.112, 5.533, 5.678], [-0.009, 8.964, 9.945], [1.471, 6.856, 6.139], [6.39, 6.649, 10.123], [7.887, 1.158, 14.728], [4.819, 0.511, 5.338], [6.52, 7.591, 12.673], [8.879, 8.308, 7.018], [4.616, 3.645, 11.789], [3.632, 4.993, 7.725], [3.628, 3.132, 5.692], [3.121, 7.307, 12.612], [10.034, 2.82, 11.398], [6.556, 10.82, 15.198], [4.776, 7.26, 14.811], [1.202, 9.896, 6.084], [1.726, 8.403, 5.604], [6.081, 3.813, 12.494], [1.096, 9.805, 7.688], [4.09, 7.516, 8.768], [7.354, 10.024, 5.605], [0.615, 8.321, 15.156], [2.115, 2.998, 10.791], [0.645, 2.714, 10.148], [10.402, 6.494, 5.871], [3.979, 10.006, 22.175], [9.236, 10.001, 22.187], [5.125, 1.253, 22.609], [2.938, 10.106, 18.482], [1.739, 4.748, 18.882], [0.199, 3.001, 20.791], [5.167, 1.212, 15.352], [5.451, 6.505, 20.79], [5.122, 4.756, 22.604], [1.443, 9.822, 17.203], [3.975, 6.502, 22.175], [7.981, 3.001, 20.604], [2.944, 0.899, 14.771], [1.316, 1.253, 21.073], [9.592, 6.446, 17.038], [0.099, 8.276, 17.077], [9.32, 1.393, 18.363], [8.148, 6.483, 18.495], [0.202, 10.003, 20.792], [7.977, 6.504, 20.604], [4.119, 1.169, 18.991], [6.838, 2.946, 16.881], [4.336, 3.424, 17.622], [1.311, 8.252, 21.069], [5.272, 1.707, 17.402], [2.742, 2.811, 18.473], [8.402, 8.288, 14.964], [2.685, 1.258, 22.548], [0.469, 1.092, 17.043], [10.378, 8.247, 22.602], [2.702, 6.49, 18.498], [5.121, 8.253, 22.606], [0.924, 0.87, 15.053], [6.811, 1.371, 18.94], [7.94, 1.253, 22.566], [4.809, 8.585, 13.263], [3.976, 3.002, 22.177], [1.485, 1.175, 18.948], [2.724, 6.499, 20.586], [4.328, 8.837, 17.698], [1.313, 4.751, 21.07], [2.73, 10.014, 20.588], [9.495, 4.701, 18.846], [5.456, 10.006, 20.796], [8.127, 3.132, 18.47], [3.105, 1.139, 16.813], [2.682, 4.754, 22.544], [9.233, 2.998, 22.187], [0.196, 6.5, 20.787], [5.38, 8.946, 10.067], [7.936, 8.254, 22.561], [6.567, 4.754, 21.086], [10.378, 4.75, 22.605], [1.728, 6.402, 16.729], [2.729, 3.001, 20.586], [6.979, 4.826, 18.947], [2.682, 8.255, 22.538], [1.279, 3.024, 17.051], [8.146, 10.229, 18.309], [6.558, 8.195, 19.004], [9.231, 6.499, 22.186], [6.751, 10.422, 16.807], [7.935, 4.752, 22.56], [7.985, 10.011, 20.605], [0.183, 4.742, 17.283], [10.383, 1.25, 22.608], [1.636, 8.14, 18.923], [6.571, 1.254, 21.09], [4.59, 6.388, 18.205], [5.456, 3.003, 20.797], [6.566, 8.254, 21.087], [9.088, 8.394, 18.559], [9.725, 9.815, 14.379], [7.935, 5.275, 14.875], [7.669, 3.325, 15.131], [2.526, 7.47, 14.821], [3.25, 9.468, 14.526], [9.526, 10.061, 16.704], [9.284, 3.465, 16.569], [2.904, 2.319, 13.33], [8.712, 7.18, 11.209], [7.014, 7.024, 14.836], [6.703, 7.082, 16.923]]}, "run_times": ["melt and quench of 2 cells with the learned potential PET-MAD, 64 runs (155 atoms): 2,494 to 3,785 s each on 4 vCPUs (AMD EPYC, Intel Xeon).", "r²SCAN relaxation in VASP, 128 runs (155 atoms): 905 to 5,719 s each on 16 vCPUs (AMD EPYC, Intel Xeon).", "HSE06 single point in VASP, 4 runs (155 atoms): 1,157 to 1,692 s each on 16 vCPUs (AMD EPYC, Intel Xeon)."]}